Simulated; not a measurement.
{"formula": "Sc5Ni2Ag", "space_group": "I4/mcm", "property": "a calculation that gave no result", "of": {"calculation": "magnetocrystalline anisotropy", "settings": {"functional": "r2SCAN", "self-consistent": false}}, "method": {"name": "magnetocrystalline anisotropy, for the crystal as relaxed in r²SCAN", "program": "dft"}, "caution": "The crystal's structure or ground state is in some doubt; see the notes after the results.", "structure": {"cell": {"a": 7.196, "c": 11.977}, "sites": [["Sc", "4c", 0, 0, 0], ["Sc", "16l", 0.1592, 0.6592, 0.1367], ["Ni", "8h", 0.3697, 0.8697, 0], ["Ag", "4a", 0, 0, 0.25]], "relaxed_in": "r²SCAN", "starting_structure": "a calculated one from the Alexandria database"}, "ground_state": {"method": "r²SCAN", "program": "dft", "energy_above_hull_meV_per_atom": 28, "magnetic_order": "ferromagnetic", "kind_of_order_is_decided_in_this_method": false}, "notes_on_the_results": {"notes": ["The anisotropy is not settled, since the spins' response to spin–orbit coupling could not be solved.", "The remaining notes are on the crystal's structure and ground state.", "The magnetic order is undecided, since a rougher run with opposed spins, which are slight within the atomic spheres, ended near or below parallel spins and wasn't followed up. DFT often gives a metal weak moments that the real one lacks, so this one's may not be real."]}, "run_times": {"this_calculation": ["r²SCAN single point with force-theorem magnetic anisotropy, stopped by an error (16 atoms, 128 k-points, spin-polarised): 34 s on 16 vCPUs (AMD EPYC)."]}}